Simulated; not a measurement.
{"formula": "Rb2ScNpSe4", "space_group": "P2/m", "property": "refractive index and optical absorption", "method": {"name": "r²SCAN+rVV10 by independent particles, moved to HSE06's gap, without excitons, local fields, phonons or spin–orbit coupling", "program": "dft", "known_error": "In our test on PbTe, whose gap spin–orbit coupling nearly closes, this method falsely made it a solar cell of 28% efficiency."}, "notes": ["Spin–orbit coupling, which is left out, splits a partly filled f shell, and may change the gap and this spectrum markedly.", "The onsets share the error of HSE06's gap. We have no test on such magnets, and in our tests on four magnetic dioxides of actinides HSE06 missed the measured gap by 0.3 eV on average.", "The remaining notes are on the crystal's structure and ground state.", "A partly filled 5f shell has several states in r²SCAN, and a calculation can end in one that is up to 0.1 eV per atom above the lowest, with another gap and another ranking of the magnetic orders.", "The ground state's moments on neptunium are the spins alone, without the orbital moments that spin–orbit coupling brings. The real moments on neptunium, and their order, may be quite different, or they may vanish.", "r²SCAN puts the filled 5f levels of neptunium too high and the empty ones too low, so the real gap may be much wider than r²SCAN's.", "The ground state's two gaps alone don't show whether spin–orbit coupling has inverted the bands.", "With spin–orbit coupling a gap in r²SCAN+rVV10 is usually too narrow, unless the bands are inverted, so it needn't be nearer the real one than the gap without.", "r²SCAN+rVV10 can choose the wrong magnetic order, or give one to a crystal that really has none."], "caution": "Some of these results are doubtful; see the notes after them.", "values": {"refractive_index_at_long_wavelengths": 2.43, "electronic_permittivity": 5.91, "refractive_index_at_589_nm": 3.11, "refractive_index_at_589_nm_by_polarisation": {"nearly perpendicular to the ab plane": 2.34, "at 5° from a": 3.31, "along b": 3.55}, "birefringence_at_long_wavelengths": 0.351, "birefringence_at_589_nm": 1.21, "abbe_number": null, "onset_of_direct_absorption_at_1_per_μm_eV": 1.47, "onset_above_band_gap_eV": 0.02, "onset_of_direct_absorption_at_10_per_μm_eV": 2.17, "direct_absorption_at_589_nm_per_μm": 3.0, "efficiency_of_an_ideal_solar_cell_0.5_μm_thick_by_direct_absorption_percent": 27.0}, "structure": {"cell": {"a": 7.229, "b": 4.167, "c": 8.217, "beta": 106.91}, "sites": [["Rb", "1a", 0, 0, 0], ["Rb", "1e", 0.5, 0.5, 0], ["Sc", "1f", 0, 0.5, 0.5], ["Np", "1g", 0.5, 0, 0.5], ["Se", "2m", 0.2148, 0, 0.6904], ["Se", "2n", 0.2501, 0.5, 0.3029]], "relaxed_in": "r²SCAN+rVV10", "starting_structure": "a calculated one from the Alexandria database"}, "ground_state": {"method": "r²SCAN+rVV10", "program": "dft", "energy_above_hull_meV_per_atom": 20, "magnetic_order": "antiferromagnetic", "kind_of_order_is_decided_in_this_method": false}, "notes_on_the_results": {"notes": ["Spin–orbit coupling takes much of r²SCAN+rVV10's gap, so this spectrum, which lacks it, may be far from the real one.", "Every transition is moved up by 0.92 eV, which makes the least direct gap 1.46 eV, as in HSE06. That is also its band gap.", "The transition across r²SCAN+rVV10's least direct gap is weak: its Kane energy 2|p|²/m is 0.18 eV, as a mean over polarisations. The first transition at that point whose mean Kane energy is 1 eV or more lies 0.77 eV higher.", "Some polarisation reaches 1 per μm at 1.46 eV, and at 2.32 eV all of them do, a spread of 0.87 eV. The first polarisation lies along b and the last nearly perpendicular to the ab plane, 90° apart. In between, the strongest absorption falls back to 0.44 per μm, at 1.99 eV.", "Up to 8 eV, the mean ε₂, smoothed by 0.1 eV, has 5 peaks, of which the lowest in energy and the most prominent are 0.73 at 1.6 eV, 4.2 at 2.4 eV, 6.2 at 4.2 eV and 5.8 at 5.3 eV.", "Light of 589 nm lies above the direct gap, so the index there is the real part of a complex one, which we haven't tested and which can change fast with the wavelength. The mean index doesn't rise from 656 nm to 486, where it is 2.68 and 2.43, so it has no Abbe number.", "Sunlight (AM1.5G) offers 30.6 mA/cm² above the band gap of 1.46 eV, of which a film 500 nm thick on a mirror, with no reflection at its front, absorbs 25.4. With only the radiative loss of a perfect absorber with that gap, a film's efficiency would be 27.0%. That is as uncertain as the absorption near the edge.", "The shift exceeds the gap that it corrects, so the strength of the absorption near the edge is uncertain. Where that absorption is strong, the index is uncertain too, even at long wavelengths. In a magnet one shift for all transitions is crude, and those within an ion's own shell, which colour many such crystals, are missing. With Np, spin–orbit coupling could lower the edge by anything from almost nothing to about 1.2 eV, and no value from this spectrum is corrected for that. If p, d or f levels of Np form a band edge, spin–orbit coupling mixes them, which can brighten a weak or forbidden transition, though not one that parity forbids, and can shrink the spread between polarisations. r²SCAN+rVV10 misplaces the f levels of Np, so the transitions from or to them are unreliable.", "The remaining notes are on the crystal's structure and ground state.", "The magnetic order is undecided, since the lowest states are too close to rank with confidence.", "The gap depends on the order: in r²SCAN+rVV10 and on the same k-points, another state, with a net moment of 4.0 μB per formula unit, has a gap that is 0.22 eV narrower."]}, "run_times": {"this_property": ["HSE06 single point with band energies, 2 runs (16 atoms, 18 k-points, bands at 7 k-points, spin-polarised): 16 to 34 min each on 16 vCPUs (Intel Xeon).", "PBEsol+U single point, 2 runs (16 atoms, 6 k-points, spin-polarised): 17 to 70 s each on 4 vCPUs (Intel Xeon).", "PBEsol+U search for the lowest filling of the orbitals (16 atoms, 6 k-points, spin-polarised, light settings): 2.2 min on 4 vCPUs (Intel Xeon).", "r²SCAN+rVV10 single point with independent-particle optics (16 atoms, 96 k-points, 118 empty bands, k·p interpolation between the k-points, spin-polarised): 29 min on 32 vCPUs (Intel Xeon).", "r²SCAN+rVV10 single point with independent-particle optics (16 atoms, 96 k-points, 1 k-point for the optics, 60 empty bands, spin-polarised): 12 min on 16 vCPUs (Intel Xeon).", "Together these used 32 vCPU-hours."]}}